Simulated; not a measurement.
{"formula": "AlGeO3", "space_group": "P-31m", "property": "Seebeck coefficient against doping and temperature", "of": {"carriers": "electrons"}, "method": {"name": "Boltzmann equation at a constant relaxation time, on HSE06's bands with spin–orbit coupling, as our own script fitted them to its levels and r²SCAN's", "program": "The DFT code and BoltzTraP2 26.3.1"}, "notes": ["BoltzTraP2 interpolated the bands from 132 k-points that symmetry leaves distinct, and misses further points near the edges by about 1 meV.", "Each mass is that of one parabolic band with as many electrons and the same conductivity or Seebeck coefficient.", "The values without an axis are for grains of all orientations side by side.", "While one sign of carrier conducts, the coefficient depends on how the relaxation time changes with energy, and not on its length. The second set of values has scattering in proportion to the density of states, which in doped crystals missed measurements by more, nearly always falling short, and sometimes had the wrong sign.", "The highest power factor is sought among the dopings of 10¹⁷ to 10²¹ per cm³ that give the coefficient the carriers' own sign, and leave the Fermi level within 0.5 eV of the gap.", "Doping only moves the Fermi level in the static crystal's bands, which is crude at 10²¹ per cm³. Phonon drag and polarons are left out, and whether the crystal can be so doped or so heated isn't calculated.", "The remaining notes are on the crystal's structure and ground state.", "The gap in r²SCAN is typically 20 to 30% too narrow, by our tests."], "caution": "Some of these results are doubtful; see the notes after them.", "structure": {"cell": {"a": 4.822, "c": 5.785}, "sites": [["Al", "2c", "1/3", "2/3", 0], ["Ge", "2e", 0, 0, 0.2916], ["O", "6k", 0.3446, 0, 0.1798]], "relaxed_in": "r²SCAN", "starting_structure": "a calculated one from the Open Quantum Materials Database"}, "values": {"net_doping_per_cm3": [1e+18, 1e+19, 1e+20, 1e+21], "seebeck_coefficient_microvolt_per_K": {"300 K": [-384, -195, -60, null], "600 K": [-475, -280, -112, null], "900 K": [-530, -334, -154, null]}, "seebeck_coefficient_with_scattering_by_density_of_states_microvolt_per_K": {"300 K": [-332, -151, -34, null], "600 K": [-422, -229, -70, null], "900 K": [-473, -278, -102, null]}, "seebeck_coefficient_by_axis_microvolt_per_K": {"a": {"300 K": [-383, -195, -61, null], "600 K": [-475, -280, -113, null], "900 K": [-530, -334, -154, null]}, "c": {"300 K": [-384, -195, -60, null], "600 K": [-475, -280, -112, null], "900 K": [-530, -333, -154, null]}}, "conductivity_over_relaxation_time_1e18_per_ohm_m_s": {"300 K": [0.065, 0.64, 5.8, null], "600 K": [0.061, 0.61, 5.6, null], "900 K": [0.058, 0.57, 5.4, null]}, "conductivity_over_relaxation_time_by_axis_1e18_per_ohm_m_s": {"a": {"300 K": [0.058, 0.57, 5.2, null], "600 K": [0.055, 0.54, 5.0, null], "900 K": [0.051, 0.51, 4.8, null]}, "c": {"300 K": [0.079, 0.78, 7.0, null], "600 K": [0.074, 0.74, 6.8, null], "900 K": [0.07, 0.69, 6.5, null]}}, "fermi_level_above_the_conduction_band_bottom_eV": {"300 K": [-0.05, 0.02, 0.17, null], "600 K": [-0.16, -0.03, 0.16, null], "900 K": [-0.29, -0.1, 0.13, null]}, "conductivity_mass_in_electron_masses": {"300 K": [0.44, 0.44, 0.48, null], "600 K": [0.46, 0.46, 0.5, null], "900 K": [0.49, 0.49, 0.53, null]}, "seebeck_mass_in_electron_masses": {"300 K": [0.42, 0.43, 0.44, null], "600 K": [0.43, 0.43, 0.45, null], "900 K": [0.44, 0.44, 0.45, null]}, "highest_power_factor_over_relaxation_time_1e10_W_per_m_K2_s": {"300 K": 2.7, "600 K": 7.2, "900 K": 13}, "doping_at_that_power_factor_per_cm3": {"300 K": 2e+19, "600 K": 7e+19, "900 K": 1e+20}, "seebeck_coefficient_at_that_power_factor_microvolt_per_K": {"300 K": -138, "600 K": -136, "900 K": -141}, "gap_of_these_bands_eV": 5.04}, "ground_state": {"method": "r²SCAN", "program": "dft", "energy_above_hull_meV_per_atom": 19, "magnetic_order": "none"}, "notes_on_the_results": {"notes": ["The bands are r²SCAN's, corrected by a fit to HSE06's own levels at 46 k-points. Near the edges the fit misses a point that is left out of it by about 1 meV, on average.", "The bands have a gap of 5.04 eV, against a gap of 4.10 eV in r²SCAN with spin–orbit coupling.", "Within 0.3 eV of their bottom, the conduction bands have minima at A (one valley). Valleys with a barrier of under 15 meV between them count as one.", "A null Seebeck coefficient at one doping is where the Fermi level would lie over 0.5 eV beyond the gap, which wasn't calculated."], "on_the_method": {"known_error": "In our only tests with gaps over 1 eV in r²SCAN, on three oxides and TiCoSb, whose gaps reach 2.2 eV, it fell short of all 14 measured coefficients, typically by a third."}}, "run_times": {"this_property": ["r²SCAN+SOC single point with band energies, 2 runs (10 atoms, 81 k-points): 9 s (bands at 55 k-points) and 13 s (bands at 87 k-points) on 16 vCPUs (AMD EPYC).", "r²SCAN+SOC single point with band energies, 4 runs (10 atoms, 81 k-points): from 10 s (bands at 8 k-points) to 17 s (bands at 15 k-points) on 4 vCPUs (AMD EPYC), summing to 54 s.", "Gaussian-process model of a hybrid's correction to the bands, 3 runs: 1 s each on 4 vCPUs (AMD EPYC), summing to 3 s.", "HSE06+SOC single point with band energies, 2 runs (10 atoms, 4×4×4 k-mesh, light settings): 55 s (bands at 15 k-points) and 68 s (bands at 18 k-points) on 16 vCPUs (AMD EPYC).", "BoltzTraP2, band interpolation and Boltzmann transport (10 atoms, 4 bands, 132 irreducible k-points): 6 s on 4 vCPUs (AMD EPYC).", "BoltzTraP2, band interpolation and search for valleys (10 atoms, 4 bands, 132 irreducible k-points): 3 s on 4 vCPUs (AMD EPYC).", "Together these used 43 vCPU-minutes."]}}